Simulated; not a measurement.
{"formula": "In5Bi2Te", "space_group": "Cm", "property": "surface energy and work function", "of": {"face": "(1 1 0)", "terminations": ["half a plane of InTe, with InBi at 1.32 Å beneath it as cut", "half a plane of InTe, with InBi at 1.35 Å beneath it as cut"]}, "method": {"name": "r²SCAN+rVV10 on a slab", "program": "dft"}, "notes": ["The cut leaves half of one plane on each side, and a face that ends in a whole plane can have very different values.", "The slab's two sides differ, so its energy and stress are their means, and any pair of numbers is in the order of the terminations.", "The slab is bare and stoichiometric. A learned potential (PET-OMat) chose its cut and starting positions, from which r²SCAN+rVV10 relaxed it, with its middle held.", "The values leave out spin–orbit coupling."], "caution": "Some of these results are doubtful; see the notes after them.", "structure": {"cell": {"a": 6.726, "b": 12.148, "c": 6.58, "beta": 120.36}, "sites": [["In", "2a", 0, 0, 0], ["In", "2a", 0.0185, 0, 0.503], ["In", "2a", 0.5094, 0, 0.9249], ["In", "4b", 0.0085, 0.2434, 0.3708], ["Bi", "4b", 0.0087, 0.2471, 0.8775], ["Te", "2a", 0.5139, 0, 0.3897]], "relaxed_in": "r²SCAN+rVV10", "starting_structure": "a calculated one from the Alexandria database", "slab": {"atoms": 48, "thickness_A": 15.7, "surface_cell": {"a": 6.58, "b": 13.83, "gamma": 76.7}}}, "values": {"mean_surface_energy_J_per_m2": null, "work_function_eV": null}, "ground_state": {"method": "r²SCAN+rVV10", "program": "dft", "energy_above_hull_meV_per_atom": 45, "magnetic_order": "none"}, "notes_on_the_results": {"notes": ["More than 3.5 Å below the face, neighbouring atoms move 1.1 Å against each other as the slab relaxes, so it may no longer be a piece of this crystal. So its figures are unreliable, and none is given as a value.", "The cut breaks 6.8 In–Bi (3.09 to 3.33 Å), 4.5 In–In (3.06 to 3.37 Å), 4.5 In–Te (3.08 to 3.12 Å) and 2.3 Bi–Bi (3.36 Å) bonds per nm², besides 2.3 In–In (3.61 to 3.70 Å) and 2.3 In–Te (3.68 to 3.76 Å) contacts, for the two new faces together.", "The remaining notes are on the crystal's structure and ground state.", "The crystal's relaxation moved far from the starting structure."], "on_the_method": {"known_error": "None applies, since it gives no value."}}, "run_times": {"this_property": ["The learned potential PET-OMat, first guess at the structure, which DFT may not use (8 atoms): 9 s on 4 vCPUs (Intel Xeon).", "The learned potential PET-OMat, screening and relaxations of candidate slabs, 3 runs (at most 112 atoms): from 59 s (1 face) to 4.8 min (14 faces) on 16 vCPUs, summing to 6.8 min.", "r²SCAN+rVV10 relaxation in a fixed cell, 6 runs (cell with vacuum): from 57 s (24 atoms, 36 k-points, 6 steps) to 3.5 min (48 atoms, 24 k-points, 10 steps) on 16 vCPUs, summing to 16 min.", "r²SCAN+rVV10 relaxation in a fixed cell (48 atoms, 24 k-points, cell with vacuum, 10 steps): 14 s on one H100 GPU.", "r²SCAN+rVV10 single point, 4 runs: from 46 s (8 atoms, 972 k-points) to 8.3 min (16 atoms, 468 k-points) on 4 vCPUs, summing to 14 min.", "r²SCAN+rVV10 single point (48 atoms, 40 k-points, cell with vacuum): 11 s on one H100 GPU.", "r²SCAN+rVV10 single point, 8 runs: from 41 s (24 atoms, 81 k-points, cell with vacuum) to 5.3 min (48 atoms, 36 k-points, cell with vacuum) on 16 vCPUs, summing to 22 min.", "Together these used 13 vCPU-hours and 25 s of an H100.", "These runs were for 7 cuts of its faces together."]}}